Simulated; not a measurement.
{"title": "Ligand exchange on a hydrogen-ended face, on Si(100)-(2×1), with one H on each dimer atom: SiH(NMe₂)₃ binds at Si–H and loses NMe₂ as HNMe₂", "sort": "ligand exchange on a hydrogen-ended face", "process": "Steps of this sort occur in a precursor's half-cycle of atomic layer deposition. These molecules and this surface are one of many combinations that were calculated for comparison, and need not be a working process.", "equation": "Si–H* + SiH(NMe₂)₃ → Si–SiH(NMe₂)₂* + HNMe₂", "notation": "A star marks what is bound to the surface. NMe₂ is dimethylamido.", "surface": "Si(100)-(2×1), with one H on each dimer atom", "molecules": ["SiH(NMe₂)₃, tris(dimethylamino)silane (3DMAS)", "HNMe₂, dimethylamine"], "series": [{"series": "on several surfaces: SiH(NMe₂)₃ binds at X–H and loses NMe₂ as HNMe₂", "what_changes": "the surface", "here": "Si(100)-(2×1), with one H on each dimer atom"}, {"series": "on Si(100)-(2×1), with one H on each dimer atom: SiHL₃ binds at Si–H and loses L as HL", "what_changes": "the ligand L", "here": "NMe₂"}, {"series": "on Si(100)-(2×1), with one H on each dimer atom: a precursor of Si binds at Si–H and loses NMe₂ as HNMe₂", "what_changes": "the rest of the precursor", "here": "SiH(NMe₂)₃"}], "method": {"slab": "The slab was cut from the bulk crystal, with 7 atomic layers and an H-capped back. The lowest 2 layers and their H are held. The cell has r²SCAN+rVV10's own lattice constants. This is the flat monohydride, whereas a wafer that was last cleaned in HF is rougher and richer in H. For this record DFT relaxed all but the 32 held atoms of the slab's 80 (Si₅₆H₂₄), in a periodic cell of 10.87 by 10.87 Å at 90° (1.18 nm²) that is 30 Å high.", "dft": "Plane-wave PAW DFT in our DFT code, with a cutoff of 510 eV (around which the plane waves fade out), a 2×2 mesh of k-points shifted from Γ by 0.5 and 0.5 of a step, Gaussian smearing of 0.01 eV and a dipole correction. Each gas is one molecule in a box, at the same cutoff. Structures were converged on r²SCAN+rVV10's own forces, to 0.03 eV/Å unless a doubt says otherwise, by our optimiser, in which a learned potential only chooses the next point. Each energy is then a single point with a search for lower electronic states, magnetic ones included. The values in HSE06-D3(BJ), rev-vdW-DF2, RPBE and ωB97M-V are such single points on r²SCAN+rVV10's structures, and not those methods' own minima or saddles. RPBE has no dispersion term, so can put a state that dispersion binds, as it does a large adsorbed molecule, far too high.", "search": "Paths were searched with the potential PET-MAD (PET-MAD-S 1.6, learned from r²SCAN without spin), with D3(BJ) added. From 2 choices of reacting atoms it relaxed 223 poses with the bonds half made, tried to climb from 34 of them to saddles, and drove the bonds from 20 other starts, and found 15 paths, repeats included. A second learned potential made 142 further searches for saddles and relaxed 200 poses of the adsorbed gas. 3 of the lowest paths were then tried in DFT. The record gives one that runs downhill from the gas if there is one, and otherwise the lowest, preferring those without side reactions. Each saddle has a negative curvature in DFT, and was followed down on both sides. A lower path, or another reaction altogether, may exist. Any barrier between the gas and the path's start wasn't searched for in DFT.", "zero_point_terms": "They are harmonic, from the vibrations of 19 atoms at and around the reacting bonds, with all the others held. Each is for r²SCAN+rVV10's own states, and needn't suit a method whose value is between others. None is given for a value whose free molecule isn't wholly among those atoms.", "warnings": "The optimiser's points go through the program's interface for dynamics, which can warn of a trajectory's energy whenever the search jumps to an unrelated structure. A real change of electronic state at a given structure shows against its single point, and is then listed as a doubt."}, "known_errors": ["This sort of step hasn't been checked against measurements. Where 17 of our saddles' energies from the gas were set against experiments, mostly for small molecules on silicon and metals, r²SCAN+rVV10 was off by 0.38 eV on average (70% of their mean size), and too low in 16. On the same structures the error was 0.30 eV (55%) in rev-vdW-DF2, 0.28 eV (51%) in RPBE.", "In 97 random steps of this kind, searched with one potential, a second search with twice the tries found a path more than 0.1 eV lower, or one with no barrier, in 16, where barriers averaged 0.9 eV. Three slower ones hadn't ended, and neither search can find a mechanism that wasn't among its routes.", "On our structures, mostly of non-metals, VASP's single points repeated 133 of r²SCAN+rVV10's barriers to 0.008 eV on average (1% of their mean size), and 159 reaction energies to 0.012 eV (1%). A finer k-mesh moved such values by under 0.01 eV on average (under 1%), and by 0.17 eV at most.", "Energies are electronic ones, extrapolated to no smearing, with no zero-point, thermal or entropy terms and no spin–orbit coupling. They hold for this slab and coverage, and the slab's size wasn't varied for this case."], "reacting_bonds": {"site_and_mechanism": "at a SiH bonded to three Si, with that group's own hydrogen", "bonds_to_form": ["H79–N93", "Si81–Si55"], "bonds_to_break": ["Si55–H79"], "bonds_free_to_break_or_stay": ["Si81–N93"]}, "outcome": "One saddle was found on the path.", "values": [{"quantity": "barrier", "definition": "The energy of the saddle less that of the path's start.", "eV": {"r²SCAN+rVV10": 1.12, "HSE06-D3(BJ)": 1.03, "rev-vdW-DF2": 1.08, "RPBE": 1.41, "ωB97M-V": 1.23}, "agreement": "The slab's 4 methods with dispersion span 0.20 eV, or 18% of r²SCAN+rVV10's value.", "zero_point_term_to_add_eV": {"r²SCAN+rVV10": 0.13}}, {"quantity": "saddle's energy from the gas", "definition": "The energy of the saddle less that of the reactants apart. It's negative where the saddle lies below the gas's level.", "eV": {"r²SCAN+rVV10": 0.59, "HSE06-D3(BJ)": 0.37, "rev-vdW-DF2": 0.55, "RPBE": 1.79, "ωB97M-V": 0.57}, "agreement": "The slab's 4 methods with dispersion agree on the sign, and span 0.22 eV, or 37% of r²SCAN+rVV10's value. RPBE, without dispersion, has the same sign as r²SCAN+rVV10."}, {"quantity": "reverse barrier", "definition": "The energy of the saddle less that of the path's end.", "eV": {"r²SCAN+rVV10": 0.76, "HSE06-D3(BJ)": 0.84, "rev-vdW-DF2": 0.78, "RPBE": 0.91, "ωB97M-V": 0.84}, "agreement": "The slab's 4 methods with dispersion span 0.08 eV, or 11% of r²SCAN+rVV10's value.", "zero_point_term_to_add_eV": {"r²SCAN+rVV10": 0.05}}, {"quantity": "largest rise", "definition": "Each method's own largest rise from one state to a later one, between the reactants and the products, among the states that it calculated. In r²SCAN+rVV10 it's from the path's start to the saddle.", "eV": {"r²SCAN+rVV10": 1.12, "HSE06-D3(BJ)": 1.03, "rev-vdW-DF2": 1.08, "RPBE": 1.79, "ωB97M-V": 1.23}, "agreement": "The slab's 4 methods with dispersion span 0.20 eV, or 18% of r²SCAN+rVV10's value.", "zero_point_term_to_add_eV": {"r²SCAN+rVV10": 0.13}}, {"quantity": "adsorption energy", "definition": "The energy of the path's start less that of the reactants apart. It's negative where the gas binds, before it reacts. Only places near the reacting sites were searched.", "eV": {"r²SCAN+rVV10": -0.53, "HSE06-D3(BJ)": -0.66, "rev-vdW-DF2": -0.53, "RPBE": 0.39, "ωB97M-V": -0.66}, "agreement": "The slab's 4 methods with dispersion agree on the sign, and span 0.13 eV, or 25% of r²SCAN+rVV10's value. RPBE, without dispersion, has the opposite sign to r²SCAN+rVV10."}, {"quantity": "reaction energy", "definition": "The energy of the products apart less that of the reactants apart. It's negative where the step releases energy. The surface after was relaxed from this path's end, and may not be in its lowest form.", "eV": {"r²SCAN+rVV10": 0.15, "HSE06-D3(BJ)": -0.12, "rev-vdW-DF2": 0.08, "RPBE": 0.7, "ωB97M-V": 0.09}, "agreement": "The slab's 4 methods with dispersion disagree on the sign, and span 0.27 eV, or 180% of r²SCAN+rVV10's value. RPBE, without dispersion, has the same sign as r²SCAN+rVV10."}, {"quantity": "reaction energy before anything leaves", "definition": "The energy of the path's end less that of the reactants apart.", "eV": {"r²SCAN+rVV10": -0.17, "HSE06-D3(BJ)": -0.47, "rev-vdW-DF2": -0.23, "RPBE": 0.88, "ωB97M-V": -0.27}, "agreement": "The slab's 4 methods with dispersion agree on the sign, and span 0.30 eV, or 176% of r²SCAN+rVV10's value. RPBE, without dispersion, has the opposite sign to r²SCAN+rVV10."}, {"quantity": "desorption energy of what leaves", "definition": "The energy of the products apart less that of the path's end. It includes the surface's relaxation afterwards, and no barrier to it was searched for.", "eV": {"r²SCAN+rVV10": 0.32, "HSE06-D3(BJ)": 0.34, "rev-vdW-DF2": 0.31, "RPBE": -0.18, "ωB97M-V": 0.36}, "agreement": "The slab's 4 methods with dispersion agree on the sign, and span 0.05 eV, or 16% of r²SCAN+rVV10's value. RPBE, without dispersion, has the opposite sign to r²SCAN+rVV10.", "zero_point_term_to_add_eV": {"r²SCAN+rVV10": -0.03}}], "notes": ["A separate search over sites and conformers found no product of this equation alone that lies more than 0.05 eV below this path's.", "No rate is given, since the barrier or the vibrations that were calculated don't support one.", "HSE06-D3(BJ)'s values are less sure, since the program warned of the saddle (dispersion reference change)."], "states": {"about": "All of these are r²SCAN+rVV10's, unless a key names another method. An atom's number is its place in the cell, and a bonded neighbour is any atom within about 1.3 times the sum of the covalent radii, which at a saddle can be a mere contact. Energies count from the surface before the step, with any arriving gas far away. An imaginary wavenumber is from DFT's curvature along a direction that the optimiser's model gave, so its size is a lower limit. Stiff vibrations are the harmonic ones above 1300 cm⁻¹, of the atoms around the reacting bonds alone. Bader's charges are left out where their basins were doubtful, and on a slab with covalent bonds between like atoms, where their signs can mislead. Löwdin's are on another scale, and are too positive by the electrons that their orbitals miss, as their mean shows. A slab's gap and edges are those of the whole thin slab at its k-points, surface states and underside included, so they aren't the material's own. Those points omit Γ, so they can overstate even the slab's gap, and serve only to compare states. Where a molecule has no bound empty level, its LUMO is a state of its box. The dipole is the whole cell's, and is positive where its positive end is on top.", "in_order": [{"state": "the surface before the step", "is": "a minimum", "lengths_Å": {"Si55–H79": 1.49}, "stiff_vibrations_per_cm": [2154, 2161], "bonded_neighbours_Å": {"Si55": "H79 1.49, Si42 2.36, Si47 2.36, Si54 2.41", "H79": "Si55 1.49"}, "loewdin_charges_e": {"Si55": 0.15, "H79": -0.04, "mean of all atoms": 0.04}, "gap_eV": {"r²SCAN+rVV10": 1.69, "HSE06-D3(BJ)": 2.12}, "band_edges_from_the_vacuum_eV": {"r²SCAN+rVV10": {"highest_filled": -5.24, "lowest_empty": -3.56}, "HSE06-D3(BJ)": {"highest_filled": -5.49, "lowest_empty": -3.37}}, "dipole_e_Å": 0.04}, {"state": "the arriving gas", "is": "a molecule of SiC₆H₁₉N₃", "lengths_Å": {"Si81–N93": 1.72}, "bonded_neighbours_Å": {"Si81": "H82 1.49, N84 1.71, N102 1.72, N93 1.72", "N93": "C94 1.45, C92 1.45, Si81 1.72"}, "loewdin_charges_e": {"Si81": 1.31, "N93": -0.49, "mean of all atoms": 0.04}, "homo_lumo_gap_eV": {"r²SCAN+rVV10": 4.7, "HSE06-D3(BJ)": 5.08}}, {"state": "the path's start", "is": "a minimum", "energy_eV": -0.53, "lengths_Å": {"H79–N93": 2.64, "Si81–Si55": 4.18, "Si55–H79": 1.49, "Si81–N93": 1.72}, "bonded_neighbours_Å": {"Si55": "H79 1.49, Si47 2.35, Si42 2.36, Si54 2.41", "H79": "Si55 1.49", "Si81": "H82 1.49, N102 1.71, N84 1.72, N93 1.72", "N93": "C94 1.45, C92 1.45, Si81 1.72"}, "loewdin_charges_e": {"Si55": 0.15, "H79": -0.06, "Si81": 1.29, "N93": -0.48, "mean of all atoms": 0.04}, "gap_eV": {"r²SCAN+rVV10": 1.54, "HSE06-D3(BJ)": 2.12}, "dipole_e_Å": 0.27}, {"state": "the saddle", "is": "a saddle", "energy_eV": 0.59, "lengths_Å": {"H79–N93": 1.02, "Si81–Si55": 2.8, "Si55–H79": 2.51, "Si81–N93": 1.99}, "angles_deg": {"Si55–H79–N93": 119, "Si81–N93–H79": 102, "H79–Si55–Si81": 54, "N93–Si81–Si55": 80}, "imaginary_wavenumber_per_cm": 47, "bonded_neighbours_Å": {"Si55": "Si42 2.37, Si47 2.39, Si54 2.42, Si81 2.80", "H79": "N93 1.02", "Si81": "H82 1.49, N84 1.71, N102 1.75, N93 1.99, Si55 2.80", "N93": "H79 1.02, C94 1.48, C92 1.48, Si81 1.99"}, "loewdin_charges_e": {"Si55": -0.24, "H79": 0.33, "Si81": 1.14, "N93": -0.3, "mean of all atoms": 0.04}, "gap_eV": {"r²SCAN+rVV10": 1.63, "HSE06-D3(BJ)": 2.06}, "dipole_e_Å": 0.96}, {"state": "the path's end", "is": "a minimum", "energy_eV": -0.17, "lengths_Å": {"H79–N93": 1.01, "Si81–Si55": 2.36, "Si55–H79": 6.47, "Si81–N93": 5.92}, "bonded_neighbours_Å": {"Si55": "Si81 2.36, Si42 2.36, Si47 2.37, Si54 2.42", "H79": "N93 1.01", "Si81": "H82 1.49, N102 1.72, N84 1.72, Si55 2.36", "N93": "H79 1.01, C94 1.45, C92 1.45"}, "loewdin_charges_e": {"Si55": -0.04, "H79": 0.28, "Si81": 0.97, "N93": -0.39, "mean of all atoms": 0.04}, "gap_eV": {"r²SCAN+rVV10": 1.68, "HSE06-D3(BJ)": 2.12}, "dipole_e_Å": 0.24}, {"state": "the surface after the step", "is": "a minimum", "lengths_Å": {"Si81–Si55": 2.36}, "stiff_vibrations_per_cm": [2150, 2204], "bonded_neighbours_Å": {"Si55": "Si81 2.36, Si42 2.36, Si47 2.36, Si54 2.42", "Si81": "H82 1.48, N84 1.72, N102 1.72, Si55 2.36"}, "loewdin_charges_e": {"Si55": -0.04, "Si81": 0.97, "mean of all atoms": 0.04}, "gap_eV": {"r²SCAN+rVV10": 1.68, "HSE06-D3(BJ)": 2.12}, "band_edges_from_the_vacuum_eV": {"r²SCAN+rVV10": {"highest_filled": -4.79, "lowest_empty": -3.1}, "HSE06-D3(BJ)": {"highest_filled": -5.06, "lowest_empty": -2.94}}, "dipole_e_Å": 0.34}, {"state": "the leaving gas", "is": "a molecule of C₂H₇N", "lengths_Å": {"H79–N93": 1.01}, "bonded_neighbours_Å": {"H79": "N93 1.01", "N93": "H79 1.01, C92 1.45, C94 1.45"}, "loewdin_charges_e": {"H79": 0.31, "N93": -0.41, "mean of all atoms": 0.04}, "homo_lumo_gap_eV": {"r²SCAN+rVV10": 5.15, "HSE06-D3(BJ)": 5.61}}]}, "structures": {"about": "Positions in Å of the reacting groups and the atoms that hold them, with the vacuum along +z. The slab is periodic in its plane, so two bonded atoms may be printed a cell apart. The minima and saddles are r²SCAN+rVV10's.", "the path's start": "Si42 6.87 9.44 13.74; Si47 9.59 12.15 13.71; Si54 10.37 8.66 14.94; Si55 8.67 10.37 14.94; H79 8.31 10.78 16.33; Si81 7.20 9.20 18.67; H82 7.91 8.43 17.61; C83 5.48 11.02 17.46; N84 5.65 9.85 18.30; C85 4.40 9.15 18.52; H86 5.12 10.74 16.45; H87 6.41 11.56 17.35; H88 4.73 11.70 17.88; H89 4.57 8.23 19.07; H90 3.91 8.89 17.57; H91 3.70 9.78 19.09; C92 9.64 10.48 18.79; N93 8.21 10.56 18.96; C94 7.79 11.75 19.68; H95 9.91 9.57 18.25; H96 10.17 10.47 19.76; H97 10.02 11.34 18.22; H98 8.25 11.81 20.67; H99 6.71 11.76 19.81; H100 8.08 12.66 19.13; C101 6.36 8.41 21.17; N102 6.97 8.05 19.91; C103 7.56 6.73 19.92; H104 5.93 9.41 21.12; H105 7.08 8.39 22.00; H106 5.55 7.71 21.44; H107 6.81 5.95 20.10; H108 8.03 6.52 18.95; H109 8.33 6.63 20.70", "the saddle": "Si42 6.92 9.45 13.77; Si47 9.54 12.09 13.76; Si54 10.35 8.68 14.90; Si55 8.63 10.36 15.13; H79 9.32 11.75 17.11; Si81 8.15 9.76 17.83; H82 8.51 8.50 17.12; C83 6.04 11.51 17.19; N84 6.57 10.41 17.97; C85 5.52 9.68 18.65; H86 5.37 11.17 16.39; H87 6.84 12.08 16.72; H88 5.47 12.18 17.84; H89 5.91 8.78 19.13; H90 4.73 9.38 17.95; H91 5.05 10.31 19.43; C92 10.76 10.86 18.24; N93 9.37 11.32 18.03; C94 8.99 12.34 19.04; H95 11.02 10.17 17.43; H96 10.81 10.34 19.19; H97 11.45 11.71 18.22; H98 9.14 11.94 20.04; H99 7.94 12.61 18.91; H100 9.62 13.23 18.91; C101 8.02 9.63 20.67; N102 8.45 9.07 19.41; C103 9.18 7.83 19.58; H104 7.40 10.51 20.52; H105 8.88 9.91 21.31; H106 7.43 8.89 21.24; H107 8.57 7.08 20.11; H108 9.47 7.42 18.62; H109 10.09 7.98 20.18", "the path's end": "Si42 6.88 9.43 13.75; Si47 9.58 12.14 13.76; Si54 10.36 8.66 14.93; Si55 8.65 10.37 15.02; H79 6.21 15.82 17.59; Si81 8.33 10.73 17.33; H82 9.22 9.83 18.11; C83 5.56 10.78 17.07; N84 6.73 10.27 17.76; C85 6.42 9.86 19.12; H86 4.77 10.03 17.03; H87 5.82 11.07 16.04; H88 5.15 11.67 17.57; H89 7.31 9.45 19.60; H90 5.64 9.09 19.11; H91 6.05 10.70 19.73; C92 7.19 17.02 18.89; N93 6.13 16.09 18.56; C94 4.81 16.65 18.80; H95 8.16 16.56 18.71; H96 7.14 17.26 19.96; H97 7.15 17.97 18.33; H98 4.69 16.83 19.88; H99 4.05 15.93 18.50; H100 4.63 17.60 18.28; C101 8.28 13.48 17.11; N102 8.89 12.31 17.71; C103 9.62 12.63 18.92; H104 7.80 13.21 16.16; H105 9.03 14.25 16.90; H106 7.51 13.92 17.76; H107 8.97 13.08 19.68; H108 10.08 11.73 19.34; H109 10.43 13.35 18.70"}, "run_times": ["search for the step's paths with the learned potential PET-MAD and D3(BJ) (109 atoms): 3,693 s on 16 vCPUs (AMD EPYC).", "first guesses at the step's saddles with the learned potential PET-MAD and D3(BJ) (109 atoms): 462 s on 16 vCPUs (AMD EPYC).", "searches for saddles and their ends with a learned potential, and not DFT, 3 runs (109 atoms): 15 to 391 s each on one shared H100.", "turning groups about their bonds, with no energies: 2 s on 4 vCPUs (AMD EPYC).", "relaxations with a learned potential, and not DFT, 2 runs (99 to 109 atoms): 25 to 49 s each on one shared H100.", "checks of the proposed structures with the learned potential PET-MAD and D3(BJ), 2 runs (109 atoms): 63 to 332 s each on 8 vCPUs (AMD EPYC).", "r²SCAN+rVV10 relaxation in our DFT code, with the learned potential PET-MAD choosing the steps, 10 runs (80 to 109 atoms): 33 to 258 s each on 16 vCPUs (AMD EPYC, AMD EPYC 9755, Intel Xeon, Intel Xeon 6975P-C).", "r²SCAN+rVV10 single point in our DFT code, with a search for lower electronic states, 13 runs (80 to 109 atoms): 61 to 247 s each on 16 vCPUs (AMD EPYC, Intel Xeon).", "r²SCAN+rVV10 relaxation of a molecule in our DFT code, with the learned potential PET-MAD choosing the steps, 3 runs (10 to 29 atoms): 21 to 38 s each on 8 vCPUs (AMD EPYC, Intel Xeon).", "r²SCAN+rVV10 single point of a molecule in our DFT code, with a search for lower electronic states, 3 runs (10 to 29 atoms): 21 to 42 s each on 8 vCPUs (AMD EPYC).", "r²SCAN+rVV10 search for saddles and their ends in our DFT code, with the learned potential PET-MAD choosing the steps (109 atoms): 1,823 s on 16 vCPUs (Intel Xeon 6975P-C).", "search for the lowest product with the learned potential PET-MAD and D3(BJ) (109 atoms): 427 s on 16 vCPUs (AMD EPYC).", "rev-vdW-DF2 single point of a molecule in our DFT code, with a search for lower electronic states, 2 runs (10 to 29 atoms): 15 to 35 s each on 8 vCPUs (AMD EPYC).", "RPBE single point of a molecule in our DFT code, with a search for lower electronic states, 2 runs (10 to 29 atoms): 7 to 21 s each on 8 vCPUs (AMD EPYC).", "HSE06-D3(BJ) single point of a molecule in our DFT code, with a search for lower electronic states (29 atoms): 10 s on one H200.", "ωB97M-V single point of a molecule in our DFT code, with a search for lower electronic states (29 atoms): 14 s on one H200.", "HSE06-D3(BJ) single point of a molecule in our DFT code, with a search for lower electronic states (10 atoms): 18 s on 8 vCPUs (AMD EPYC).", "ωB97M-V single point of a molecule in our DFT code, with a search for lower electronic states (10 atoms): 41 s on 8 vCPUs (AMD EPYC).", "rev-vdW-DF2 single point in our DFT code, with a search for lower electronic states (80 atoms): 32 s on 16 vCPUs (AMD EPYC).", "RPBE single point in our DFT code, with a search for lower electronic states (80 atoms): 24 s on 16 vCPUs (AMD EPYC).", "HSE06-D3(BJ) single point in our DFT code, with a search for lower electronic states (80 atoms): 20 s on one H200.", "ωB97M-V single point in our DFT code, with a search for lower electronic states (80 atoms): 43 s on one H200.", "rev-vdW-DF2 single points on 4 structures in our DFT code, with a search for lower electronic states (109 atoms): 379 s on 16 vCPUs (Intel Xeon).", "RPBE single points on 4 structures in our DFT code, with a search for lower electronic states (109 atoms): 138 s on 16 vCPUs (AMD EPYC).", "HSE06-D3(BJ) single points on 4 structures in our DFT code, with a search for lower electronic states (109 atoms): 1,497 s on 16 vCPUs (AMD EPYC).", "ωB97M-V single points on 4 structures in our DFT code, with a search for lower electronic states (109 atoms): 6,184 s on 16 vCPUs (Intel Xeon).", "r²SCAN+rVV10 force constants by finite differences in our DFT code, 5 runs (80 to 109 atoms): 232 to 1,551 s each on 16 vCPUs (AMD EPYC, Intel Xeon).", "r²SCAN+rVV10 force constants by finite differences in our DFT code, 2 runs (10 to 29 atoms): 403 to 869 s each on 8 vCPUs (Intel Xeon)."]}